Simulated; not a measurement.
{"formula": "Ge2O3(SO4)", "space_group": "Pmn2_1", "property": "dielectric response", "method": {"name": "r²SCAN perturbation theory for the field, and r²SCAN+rVV10 finite displacements for the vibrations, at 0 K", "program": "dft", "known_error": "In our tests against measurements, in r²SCAN, electronic permittivities of main-group and closed-shell compounds were typically 4% too high (65 crystals), and static ones under 20 were 4% off (85, mostly measured at room temperature)."}, "notes": ["The indices and the reflectance, at normal incidence, hold well below the gap and above the vibrations, and the polarisability is by Clausius and Mossotti's relation. A single permittivity is a mean over directions, and the single index and the reflectance follow from the mean electronic permittivity. The principal indices are listed lowest first, and the birefringence is their spread.", "Tensors have x along a and y in the plane of a and b, and a Born tensor is that of the atom at its site's listed position, with a row for each direction of the field. An element's sites are numbered in the structure's order.", "The listed frequencies are harmonic, at Γ and transverse, with each degenerate set given once. Stability away from Γ wasn't calculated.", "The static permittivity is for a cell that keeps its shape, so it leaves out any part from a piezoelectric strain.", "The remaining notes are on the crystal's structure and ground state.", "The gap in r²SCAN+rVV10 is typically 20 to 30% too narrow, by our tests."], "caution": "The crystal's structure or ground state is in some doubt; see the notes after the results.", "values": {"static_permittivity": 5.12, "electronic_permittivity": 2.57, "ionic_permittivity": 2.55, "refractive_index": 1.6, "principal_refractive_indices": [1.561, 1.617, 1.635], "birefringence": 0.075, "reflectance_below_the_gap": 0.054, "electronic_polarisability_Å3_per_formula_unit": 11.5, "static_permittivity_tensor": [[5.81, 0, 0], [0, 3.41, 0], [0, 0, 6.14]], "electronic_permittivity_tensor": [[2.67, 0, 0], [0, 2.44, 0], [0, 0, 2.61]], "born_charges_e": [{"site": "Ge", "mean": 3.4, "tensor": [[3.92, -0.45, -0.16], [-0.29, 2.53, 0.06], [-0.16, -0.29, 3.74]]}, {"site": "S", "mean": 3.26, "tensor": [[3.35, 0, 0], [0, 3.23, 0.69], [0, -0.14, 3.19]]}, {"site": "O1", "mean": -1.13, "tensor": [[-0.85, 0, 0], [0, -1.17, 0.24], [0, 0.48, -1.36]]}, {"site": "O2", "mean": -1.03, "tensor": [[-0.74, 0, 0], [0, -1.53, -0.36], [0, -0.26, -0.83]]}, {"site": "O3", "mean": -1.58, "tensor": [[-2.64, 0, 0], [0, -1.03, -0.03], [0, -0.06, -1.07]]}, {"site": "O4", "mean": -1.47, "tensor": [[-1.71, 0.44, 0.74], [0.43, -1.32, -0.51], [0.63, -0.33, -1.39]]}, {"site": "O5", "mean": -1.68, "tensor": [[-1.77, 0.37, -0.9], [0.25, -0.96, 0.28], [-0.87, 0.26, -2.32]]}], "infrared_active_frequencies_cm-1": [65, 80, 106, 115, 119, 141, 143, 159, 203, 223, 241, 242, 260, 275, 291, 294, 309, 330, 369, 383, 441, 449, 459, 527, 532, 535, 568, 579, 583, 585, 680, 684, 685, 792, 850, 857, 860, 908, 996, 1014, 1190, 1192, 1407, 1408], "permittivity_that_each_adds": [0.02, 0.08, 0.06, 0.0, 0.15, 0.15, 0.11, 0.26, 0.29, 0.0, 0.0, 0.04, 0.12, 0.0, 0.13, 0.22, 0.06, 0.0, 0.0, 0.02, 0.0, 0.0, 0.05, 0.01, 0.0, 0.02, 0.07, 0.01, 0.0, 0.01, 0.0, 0.04, 0.0, 0.15, 0.16, 0.09, 0.03, 0.1, 0.0, 0.0, 0.03, 0.0, 0.0, 0.03], "other_optical_frequencies_cm-1": [66, 101, 139, 149, 215, 258, 295, 450, 538, 683, 812, 912, 959], "highest_polar_longitudinal_frequency_cm-1": 1437}, "structure": {"cell": {"a": 9.818, "b": 5.628, "c": 5.082}, "sites": [["Ge", "4b", 0.1564, 0.0608, 0], ["S", "2a", 0, 0.3915, 0.3102], ["O", "2a", 0, 0.193, 0.4874], ["O", "2a", 0, 0.6265, 0.4088], ["O", "2a", 0, 0.9258, 0.9419], ["O", "4b", 0.1246, 0.36, 0.1179], ["O", "4b", 0.2436, 0.8901, 0.2272]], "relaxed_in": "r²SCAN+rVV10", "starting_structure": "a calculated one from the Open Quantum Materials Database"}, "ground_state": {"method": "r²SCAN+rVV10", "program": "dft", "energy_above_hull_meV_per_atom": 106, "magnetic_order": "none"}, "notes_on_the_results": {"notes": ["Light that passes straight through the layers has indices of 1.617 and 1.635, which differ by 0.019.", "For a field straight across the layers the static permittivity is 3.41. Of the 2.55 that the ions add to the mean permittivity, 0.29 comes from the vibration at 203 cm⁻¹ (kinetic energy 54% O and 36% Ge), 0.26 from that at 159 cm⁻¹ (86% O and 11% Ge) and 0.22 from that at 294 cm⁻¹ (92% O). The lowest vibration that adds 0.1 or more is at 119 cm⁻¹ (72% O and 26% Ge), and adds 0.15. The polar vibrations' mean frequency, weighted by what each adds and taken over inverse squares, is 193 cm⁻¹. That leaves out those under 80 cm⁻¹, which together add only 0.02.", "The lowest optical vibration's kinetic energy is 52% Ge and 43% O, and the highest one's 54% O and 46% S.", "The remaining notes are on the crystal's structure and ground state.", "The crystal's relaxation moved far from the starting structure."]}, "run_times": {"this_property": ["r²SCAN+rVV10 finite-difference Γ-point phonons with their ground state (20 atoms, 36 k-points): 98 s on 16 vCPUs (AMD EPYC).", "r²SCAN DFPT permittivity and Born charges with their ground state (20 atoms, 36 k-points, further k-points of its own for the field's response): 16 s on 16 vCPUs (AMD EPYC).", "Together these used 30 vCPU-minutes."]}}